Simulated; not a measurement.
{"formula": "CsDyZnTe3", "space_group": "Cmcm", "property": "a U for most anions' p and metals' d shells, and the gap", "method": {"name": "ACBN0, starting from the crystal as relaxed in r²SCAN+rVV10", "program": "Octopus 16.4; Quantum ESPRESSO 7.5", "run_in": "PBEsol+U by ACBN0", "as_run": ["Octopus calculated a U, less its J, for each shell below, from its own orbitals and occupations by ACBN0, self-consistently in PBEsol, without spin or spin–orbit coupling and with no atom moved."], "by_quantity": ["band gap: PBEsol with ACBN0's U's"], "in_general": "ACBN0 gives most anions' p shells and most metals' filled or filling d shells a U, from their Hartree–Fock energy, self-consistently in PBEsol without spin–orbit coupling. Its orbitals aren't orthogonalised, which can change gaps by 1 eV. A magnet starts from its ground state's order, and its orbitals' states aren't searched. On 67 crystals, four magnetic, our tests missed measured gaps by 0.5 eV on average, and by up to 2.4. Octopus calculates the U's and the bands, and Quantum ESPRESSO checks the gap with the same U's. Our own scripts read the gaps from them.", "caveats": ["Our PAW files hold the 4f electrons of Dy in the core, as those of a trivalent ion, so its 4f moments and levels are left out unless a method treats that shell by name."]}, "notes": ["Octopus calculated a U, less its J, for each shell below, from its own orbitals and occupations by ACBN0, self-consistently in PBEsol, without spin or spin–orbit coupling and with no atom moved.", "The band edges were sought on the k-mesh, and at the ground state's own edges and nearest valleys.", "The 4f electrons of Dy are held in the core, so their levels are left out of the gap.", "The pseudopotential of Dy was made with PBE."], "values": {"band_gap_by_ACBN0_in_eV": 1.98, "mean_U_of_the_most_electronegative_anion's_p_shell_by_ACBN0_in_eV": 3.4}, "structure": {"cell": {"a": 4.376, "b": 16.74, "c": 11.604}, "sites": [["Cs", "4c", 0, 0.2556, 0.25], ["Dy", "4a", 0, 0, 0], ["Zn", "4c", 0, 0.5402, 0.25], ["Te", "4c", 0, 0.9419, 0.25], ["Te", "8f", 0, 0.377, 0.557]], "relaxed_in": "r²SCAN+rVV10", "starting_structure": "a measured one from the Crystallography Open Database"}, "notes_on_the_results": {"notes": ["Hubbard U: Zn 3d 18.40, Te1 5p 3.55 and Te2 5p 3.37 eV. No other shell gets one. A state counts towards a U by its share on that shell, so the U is smaller, often by half, where the shell's band mixes with another.", "Band gap: those U's give 1.98 eV (Quantum ESPRESSO, which checks it, gives 1.99 eV). It is direct. In plain PBEsol, on the same structure, the gap is 1.27 eV."]}, "run_times": {"this_calculation": ["Octopus, PBEsol ACBN0 self-consistent DFT+U ground state with a second run without U (12 atoms, 16 k-points, 26×52×68 real-space grid): 23 min on 16 vCPUs (Intel Xeon)."]}}